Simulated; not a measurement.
{"formula": "NbCo5", "space_group": "F-43m", "property": "band gap", "method": {"name": "HSE06, without phonons or spin–orbit coupling", "program": "dft", "known_error": "In our tests HSE06 closed several narrow gaps, of up to 0.3 eV, and an optical one of 0.75 eV. A zero can also be false where the real crystal has a lower symmetry."}, "notes": ["The remaining notes are on the crystal's structure and ground state.", "r²SCAN puts the magnetic metals Cr, Fe and Co too low in energy beside many of their compounds, so one that has been made can seem unstable, most of all where that element is among its competing phases.", "r²SCAN can give a metal moments that are too large, or that the real one lacks, and can choose the wrong order."], "structure": {"cell": {"a": 6.603}, "sites": [["Nb", "4a", 0, 0, 0], ["Co", "4c", 0.25, 0.25, 0.25], ["Co", "16e", 0.6242, 0.6242, 0.6242]], "relaxed_in": "r²SCAN", "starting_structure": "a calculated one from the Alexandria database"}, "values": {"band_gap_eV": 0.0}, "ground_state": {"method": "r²SCAN", "program": "dft", "energy_above_hull_meV_per_atom": 47, "band_gap_eV": 0.0, "magnetic_order": "ferrimagnetic"}, "notes_on_the_results": {"notes": ["Neither spin has a gap at the Fermi level in HSE06."]}, "run_times": {"this_property": ["HSE06 single point with band energies (6 atoms, 6×6×6 k-mesh, bands at 5 k-points, spin-polarised): 42 s on 16 vCPUs (AMD EPYC).", "HSE06 single point (6 atoms, 6×6×6 k-mesh, spin-polarised): 40 s on 16 vCPUs (AMD EPYC).", "Together these used 22 vCPU-minutes."]}}